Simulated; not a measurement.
{"formula": "CaYPdGa", "space_group": "F-43m", "property": "plasma frequency and Fermi velocity", "method": {"name": "r²SCAN", "program": "The DFT code and BoltzTraP2 26.3.1", "known_error": "In our tests on 28 metals, its plasma frequencies missed the measured ones by 13% in the median and were mostly too high, most of all in the magnets Fe and FeSn, at 1.7 and 2.6 times the measured."}, "notes": ["BoltzTraP2 interpolated the bands from 195 irreducible k-points. The sums over the Fermi surface are at 300 K, without spin–orbit coupling. The plasma frequency is Drude's, unscreened. All electrons are taken to have one mean free path λ, which isn't calculated. Correlations that make electrons heavier are left out."], "structure": {"cell": {"a": 7.098}, "sites": [["Ca", "4a", 0, 0, 0], ["Y", "4b", 0.5, 0.5, 0.5], ["Pd", "4c", 0.25, 0.25, 0.25], ["Ga", "4d", 0.75, 0.75, 0.75]], "relaxed_in": "r²SCAN", "starting_structure": "a calculated one from the Alexandria database"}, "values": {"plasma_frequency_eV": 5.67, "rms_fermi_velocity_1e5_m_per_s": 7.0, "resistivity_times_mean_free_path_1e-16_ohm_m2": 11.1}, "ground_state": {"method": "r²SCAN", "program": "dft", "energy_above_hull_meV_per_atom": 111, "magnetic_order": "none"}, "notes_on_the_results": {"notes": ["On their own k-mesh, these sums have 0.56 states per eV and atom at the Fermi level."]}, "run_times": {"this_property": ["r²SCAN single point with band energies, 5 runs (4 atoms, 8×8×8 k-mesh): from 9 s (bands at 35 k-points) to 25 s (bands at 320 k-points) on 4 vCPUs (Intel Xeon), summing to 81 s.", "BoltzTraP2, band interpolation and Boltzmann transport, 3 runs (4 atoms, 3 bands): from 6 s (35 irreducible k-points) to 6 s (195 irreducible k-points) on 4 vCPUs (AMD EPYC), summing to 18 s.", "Together these used 6.6 vCPU-minutes."]}}